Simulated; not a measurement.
{"formula": "AgNO2", "space_group": "C2", "property": "orbital make-up of the electronic states", "method": {"name": "r²SCAN+rVV10, with Löwdin's projections of the states", "program": "our DFT code", "known_error": "In our tests on 61 crystals, our DFT code and VASP agreed within 0.05 eV on a centre and 1 point on a share nine times in ten, but another choice of orbitals often changes a share by 10 to 60% of itself, and typically moves a centre by 0.1 eV, or by 0.3 for an early metal's d and 0.7 for a metal's p."}, "notes": ["Our DFT code projects the states on free atoms' orbitals, made orthogonal by Löwdin's method, and our own script averages over energy, so counts and shares are approximate.", "A shell's centre is the mean energy of the middle 80% of its filled states, over all its element's atoms, and its marks are the means around their 10% and 90% points. Its count includes its share of the bonds, so a formally empty shell has one too.", "What a shell has below the lowest energy that is counted, as in the 2s bands of N, O and F, is left out, so its count can be short.", "Energies are from the valence-band top, and states are counted down to −12 eV. A shell may have gaps between its marks, so its centre is a mean and needn't be a level. Weight in a distant band can pull a mark far out, and the centre too.", "The shares of the highest filled and the lowest empty state are means over any states that are degenerate with them. Those within 0.3 eV can differ, since a flatter band nearby can outweigh that state.", "The rest of the states lies in shells that aren't named, such as most elements' outer s, or in no orbital, as between the atoms. Most metals' empty p shells aren't projected on, so their neighbours' counts and shares take in part of that weight.", "The remaining notes are on the crystal's structure and ground state.", "r²SCAN+rVV10 puts Cu's and Ag's filled d levels too high, so such a compound's gap is typically 0.8 to 1.5 eV too narrow, and can close."], "values": {"filled_shells": {"Ag 4d": {"electrons_per_atom": 9.8, "centre_eV": -2.46, "lower_mark_eV": -3.6, "upper_mark_eV": -1.2}, "N 2p": {"electrons_per_atom": 2.5, "centre_eV": -7.5, "lower_mark_eV": -8.8, "upper_mark_eV": -2.2}, "O 2p": {"electrons_per_atom": 4.4, "centre_eV": -4.98, "lower_mark_eV": -9.1, "upper_mark_eV": -1.3}}, "shares_within_0.3_eV_of_the_valence_band_top_percent": {"Ag 4d": 41, "O 2p": 33, "N 2p": 9, "the rest": 16}, "shares_within_0.3_eV_of_the_conduction_band_bottom_percent": {"N 2p": 43, "O 2p": 43, "Ag 4d": 3, "the rest": 10}, "shares_of_the_highest_filled_state_percent": {"Ag 4d": 42, "O 2p": 32, "N 2p": 10, "the rest": 16}, "shares_of_the_lowest_empty_state_percent": {"N 2p": 43, "O 2p": 41, "Ag 4d": 4, "the rest": 12}}, "structure": {"cell": {"a": 6.805, "b": 5.087, "c": 3.124, "beta": 109.82}, "sites": [["Ag", "2a", 0, 0.0443, 0], ["N", "2a", 0, 0.6039, 0], ["O", "4c", 0.1583, 0.4714, 0.2092]], "relaxed_in": "r²SCAN+rVV10", "starting_structure": "a calculated one from the Materials Project"}, "ground_state": {"method": "r²SCAN+rVV10", "program": "our DFT code", "energy_above_hull_meV_per_atom": 102, "magnetic_order": "none"}, "repeats": [{"of": "the analysis of the shells", "report": ["Our own script projected VASP's r²SCAN+rVV10 states of our DFT code's structure on free atoms' orbitals, made orthogonal by Löwdin's method, so counts and shares are approximate.", "Filled states per atom, of the shells that this analysis covers, with their centre, and in brackets their mean energies around the 10% and the 90% mark: Ag 4d, 9.8 electrons at −2.45 eV (−3.63 to −1.21); N 2p, 2.5 electrons at −7.50 eV (−8.85 to −2.18); O 2p, 4.4 electrons at −4.98 eV (−9.18 to −1.31).", "Energies are from the valence-band top, and states are counted down to −12 eV. A shell may have gaps between its marks, and a little weight in a distant band can pull either one far out."]}, {"of": "the analysis of the band edges", "report": ["Our own script projected VASP's r²SCAN+rVV10 states of our DFT code's structure on free atoms' orbitals, made orthogonal by Löwdin's method, so counts and shares are approximate.", "States within 0.3 eV of the valence-band top: 42% Ag 4d, 33% O 2p, 9% N 2p and 16% in other orbitals. The highest filled state itself is 42% Ag 4d, 32% O 2p, 10% N 2p and 16% in other orbitals.", "States within 0.3 eV of the conduction-band bottom: 43% O 2p, 43% N 2p, 3% Ag 4d and 10% in other orbitals. The lowest empty state itself is 43% N 2p, 41% O 2p, 4% Ag 4d and 12% in other orbitals.", "The analysis covers only Ag 4d, N 2p and O 2p, so any other shell, such as the s of Ag, counts among the other orbitals, however large its part."]}], "notes_on_the_results": {"notes": ["The remaining notes are on the crystal's structure and ground state.", "The crystal's relaxation began in space group C2 with 8 atoms in the primitive cell, and ended within 0.03 Å of a smaller cell in that group."]}, "run_times": {"this_property": ["Our DFT code, r²SCAN+rVV10 single point with density of states (4 atoms, 441 k-points, 3,724-point k-mesh for the density of states): 12 s on 16 vCPUs (AMD EPYC)."]}}